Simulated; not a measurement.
{"formula": "ZrCoBi", "space_group": "F-43m", "property": "relaxed structure and formation energy", "method": {"name": "r²SCAN", "program": "dft", "known_error": "On compounds other than oxides and halides in our tests, it missed measured formation enthalpies by 0.06 eV per atom and volumes by 1.6% on average."}, "notes": ["A learned potential took the relaxation's first steps, and DFT finished it. No distortion of lower symmetry was looked for, except any that an order of spins or orbitals brings, so the crystal may be unstable against one.", "The values with spin–orbit coupling rest on a further run, with no atom moved. All the others leave it out. In our tests on four compounds of Pb, formation energies lay 0.12 eV per atom below measured enthalpies on average without the coupling, and 0.03 below with it.", "The hull is built from a list of measured and predicted phases of these elements, in the same method. Most of those were relaxed by a learned potential and then loosely by DFT, which in a few left the potential's cell as it was.", "In our tests the cohesive energies of 22 transition metals missed by 0.4 eV per atom on average, and a compound carries its elements' errors in proportion.", "Without spin–orbit coupling, which lowers free atoms of Tl, Pb, Bi and Po, the cohesive energy is too high.", "The formation energy is relative to ω-Zr (lower in r²SCAN than its usual form), ferromagnetic fcc Co (lower in r²SCAN than its usual form) and rhombohedral Bi.", "Our list of phases has no other structure of this formula, so none was compared.", "r²SCAN puts the magnetic metals Cr, Fe and Co too low in energy beside many of their compounds, so one that has been made can seem unstable, most of all where that element is among its competing phases. In our tests, the formation energies of CoSb, Co₂P, Zr₂Co, HfCo₂, FeGe, FeSi and Cr₃Si lay about 0.1 to 0.2 eV per atom above measured ones, but those of Pt's alloys with Cr or Fe (CrPt₃, FePt, FePt₃ and Fe₃Pt) lay about as far below."], "caution": "Some of these results are doubtful; see the notes after them.", "values": {"formation_energy_eV_per_atom": -0.42, "energy_above_hull_meV_per_atom": 0, "cohesive_energy_eV_per_atom": 4.65, "band_gap_eV": 1.14, "gap_is_direct": false, "least_direct_gap_eV": 1.88, "density_g_per_cm3": 10.09, "volume_Å3_per_atom": 19.71, "magnetic_order": "none", "formation_energy_with_spin_orbit_eV_per_atom": -0.375, "band_gap_with_spin_orbit_eV": 1.11, "least_direct_gap_with_spin_orbit_eV": 1.8, "dimensions_of_bonding": 3, "is_polar": false, "nearest_neighbours_Å": {"Co–Bi": 2.68, "Zr–Co": 2.68}, "neighbours": {"Zr": "4 Co at 2.68 Å and 6 Bi at 3.09 Å", "Co": "4 Zr at 2.68 Å and 4 Bi at 2.68 Å", "Bi": "4 Co at 2.68 Å and 6 Zr at 3.09 Å"}, "lowest_mixture_of_other_formulas": [{"formula": "Zr6Co23", "space_group": "Fm-3m", "share_of_atoms": 0.42, "formation_energy_eV_per_atom": -0.195, "structure_is_from": "the Materials Project"}, {"formula": "ZrBi", "space_group": "Cmcm", "share_of_atoms": 0.319, "formation_energy_eV_per_atom": -0.477, "structure_is_from": "the Materials Project"}, {"formula": "ZrBi2", "space_group": "Pnnm", "share_of_atoms": 0.261, "formation_energy_eV_per_atom": -0.353, "structure_is_from": "the Materials Project"}], "energy_above_that_mixture_meV_per_atom": -94}, "structure": {"cell": {"a": 6.184}, "sites": [["Zr", "4a", 0, 0, 0], ["Co", "4c", 0.25, 0.25, 0.25], ["Bi", "4b", 0.5, 0.5, 0.5]], "relaxed_in": "r²SCAN", "before_relaxation": {"source": "a calculated one from the Materials Project", "space_group": "F-43m", "cell": {"a": 6.188}, "sites": [["Zr", "4a", 0, 0, 0], ["Co", "4c", 0.25, 0.25, 0.25], ["Bi", "4b", 0.5, 0.5, 0.5]]}}, "measured": ["The measured thermal conductivity of the lattice is about 9 W/(m K), at room temperature, by the laser flash method, on a hot-pressed polycrystal (Zhu et al., Nature Communications, 2018)."], "notes_on_the_results": {"notes": ["The relaxed crystal is itself among the listed phases, one from the Materials Project, and the Materials Project or the COD lists a sample in its space group.", "No moments survive from a start with parallel spins.", "The band gap is indirect, from L to X. The least direct gap lies at X.", "Spin–orbit coupling narrows the gap in r²SCAN little, if at all. In our tests on such compounds of Pb, Bi or Po, that gap was typically 20 to 30% narrower than HSE06's, which may itself be too wide."]}, "run_times": {"relaxation_and_ground_state": ["r²SCAN single point, 3 runs (3 atoms): from 2 s (5×5×5 k-mesh) to 7 s (6×6×6 k-mesh, spin-polarised) on 4 vCPUs (Intel Xeon), summing to 13 s.", "r²SCAN relaxation (3 atoms, 6×6×6 k-mesh, 4 steps): 7 s on 4 vCPUs (Intel Xeon).", "r²SCAN single point with band energies, 2 runs (3 atoms, 6×6×6 k-mesh): 3 s (bands at 47 k-points) and 3 s (bands at 16 k-points) on 4 vCPUs (Intel Xeon).", "r²SCAN+SOC single point with band energies (3 atoms, 5×5×5 k-mesh, bands at 8 k-points): 7 s on 4 vCPUs (Intel Xeon).", "Together these used 2.2 vCPU-minutes."]}}